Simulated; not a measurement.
{"formula": "ErSi2", "space_group": "I4_1/amd", "property": "Bader charges", "method": {"name": "r²SCAN, with Bader's analysis of the density", "program": "our DFT code", "known_error": "In our tests on ten compounds of lanthanides with 4f in the core, our DFT code's charge on the lanthanide was 0.03 to 0.08 e higher than VASP's, and no other element's differed by more."}, "notes": ["A Bader charge is not an oxidation state: in a salt it's usually smaller, and in an alloy it also counts how the atoms share the space.", "Our own script averages the atoms' charges, and gives any maximum of the density on a bond between two like atoms of a non-metal or metalloid to those atoms.", "Electrons between the atoms, as in an electride, count as an atom's unless the density has a maximum there.", "The remaining notes are on the crystal's structure and ground state.", "Er is calculated as trivalent, with its 4f electrons held in the core, so their moment and levels are left out. Its PAW file is pslibrary's, regenerated with an added f projector that was set by agreement with VASP."], "structure": {"origin_choice": 2, "cell": {"a": 3.883, "c": 14.868}, "sites": [["Er", "4a", 0, 0.75, 0.125], ["Si", "8e", 0, 0.25, 0.294]], "relaxed_in": "r²SCAN", "starting_structure": "a calculated one from the Alexandria database"}, "values": {"mean_charges_e": {"Er": 1.55, "Si": -0.78}, "mean_basin_volumes_Å3": {"Er": 15.8, "Si": 20.1}}, "ground_state": {"method": "r²SCAN", "program": "our DFT code", "energy_above_hull_meV_per_atom": 96, "magnetic_order_without_4f_moments": "none"}, "run_times": {"this_property": ["Our DFT code, r²SCAN single point with Bader charges (6 atoms, 800 k-points): 13 s on 4 vCPUs (AMD EPYC)."]}}